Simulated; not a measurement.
{"formula": "HfNb3", "space_group": "Cmcm", "property": "electric field gradients and quadrupole couplings", "method": {"name": "r²SCAN", "program": "dft", "known_error": "In our tests on 74 crystals, 83 quadrupole couplings of various elements lay typically 10% from the measured ones, and within 25% four times in five, though small ones can be far off."}, "notes": ["The gradients are for atoms at rest. Vzz is the tensor's principal value of largest size. A coupling is the size of eQVzz/h, for the isotope's tabulated quadrupole moment Q (Stone, IAEA, INDC(NDS)-0833, 2021). A site's number counts its element's sites in the structure's order.", "Spin–orbit coupling is left out, which can move the gradients at and beside Hf. In our tests it moved some heavy elements' by next to nothing, and Bi's in Bi₂Se₃ by over half."], "caution": "Some of these results are doubtful; see the notes after them.", "values": {"sites": {"Hf": {"Vzz_1e21_V_per_m2": 2.54, "asymmetry": 0.21, "isotope": "177Hf", "quadrupole_coupling_size_MHz": 207, "highest_NQR_line_MHz": 44.2}, "Nb1": {"Vzz_1e21_V_per_m2": -2.22, "asymmetry": 0.64, "Vzz_axis": "along b", "isotope": "93Nb", "quadrupole_coupling_size_MHz": 17.2, "highest_NQR_line_MHz": 2.76}, "Nb2": {"Vzz_1e21_V_per_m2": -2.31, "asymmetry": 0.5, "Vzz_axis": "towards a neighbouring Nb", "isotope": "93Nb", "quadrupole_coupling_size_MHz": 17.8, "highest_NQR_line_MHz": 2.91}}}, "structure": {"cell": {"a": 6.805, "b": 9.607, "c": 4.655}, "sites": [["Hf", "4c", 0, 0.1143, 0.25], ["Nb", "4c", 0, 0.6308, 0.25], ["Nb", "8g", 0.2281, 0.3762, 0.25]], "relaxed_in": "r²SCAN", "starting_structure": "a calculated one from the Alexandria database"}, "ground_state": {"method": "r²SCAN", "program": "dft", "energy_above_hull_meV_per_atom": 57, "magnetic_order": "none"}, "notes_on_the_results": {"notes": ["By Löwdin's projections, Nb1's d orbitals hold 4.39 electrons, and dxy + dx²−y² − (dxz + dyz)/2 − dz² is +0.07, with z along the axis of Vzz; Nb2's d orbitals hold 4.37 electrons, and dxy + dx²−y² − (dxz + dyz)/2 − dz² is +0.07, with z along the axis of Vzz. These counts move charge from anions to cations, so they compare only between sites with like neighbours, and to about 0.03 electron. A positive imbalance makes Vzz more positive, but uneven p orbitals, which aren't counted, often outweigh it.", "At Hf, a coarser mesh of k-points may change the gradient by up to a quarter, or by 0.04 × 10²¹ V/m² where it is small."]}, "run_times": {"this_property": ["r²SCAN single point with electric field gradients, 2 runs (8 atoms): 17 s (1,344 k-points) and 21 s (2,592 k-points) on 16 vCPUs (AMD EPYC).", "r²SCAN single point (8 atoms, 648 k-points): 35 s on 4 vCPUs (AMD EPYC).", "Together these used 12 vCPU-minutes."]}}